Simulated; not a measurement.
{"formula": "K8At5Br3", "space_group": "R-3m", "property": "point defect", "of": {"defect": "At vacancy", "site": ["At", "9d", 0.5, 0, 0.5]}, "method": {"name": "HSE06 supercell at one k-point, with the atoms held where r²SCAN+rVV10 left them after a search in PBEsol, and corrected for its size", "program": "VASP 6.6.1, with our DFT code for the band gap and the permittivities, and pydefect 0.10.1 for the correction", "known_error": "Seven anion vacancies' levels were 0.5 eV from measured ones on average."}, "notes": ["The remaining notes are on the crystal's structure and ground state.", "Nearly all the compounds of At from which the hull is built are copies of like elements' compounds, so a missing competing phase is likelier than usual.", "Spin–orbit coupling, left out unless a result names it, is strong in At. In our r²SCAN tests it raised four astatides' formation energies by 0.2 eV per At atom, lowered KAtF₄'s by as much, and narrowed the astatides' gaps by up to 0.9 eV.", "The gap in r²SCAN+rVV10 is typically 20 to 30% too narrow, by our tests.", "With spin–orbit coupling a gap in r²SCAN+rVV10 is usually too narrow, so it needn't be nearer the real one than the gap without."], "caution": "Some of these results are doubtful; see the notes after them.", "structure": {"cell": {"a": 9.811, "c": 24.129}, "sites": [["K", "6c", 0, 0, 0.2579], ["K", "18h", 0.1609, 0.8391, 0.5891], ["At", "3a", 0, 0, 0], ["At", "3b", 0, 0, 0.5], ["At", "9d", 0.5, 0, 0.5], ["Br", "9e", 0.5, 0, 0]], "relaxed_in": "r²SCAN+rVV10", "starting_structure": "a guess, made by putting other elements into another crystal's structure, with its cell estimated from like compounds, by learned potentials and a fit to DFT's volumes"}, "values": {"host_band_gap_eV": 4.01, "stable_charges": null, "transition_levels": [{"charges": "+1/-1", "above_valence_band_eV": null, "below_conduction_band_eV": null}]}, "ground_state": {"method": "r²SCAN+rVV10", "program": "our DFT code", "energy_above_hull_meV_per_atom": 15, "magnetic_order": "none"}, "notes_on_the_results": {"notes": ["Charges from +1 to −1 were calculated, in a supercell of 48 atoms whose images lie 9.8 Å apart. There, at one mean-value k-point, away from Γ, VASP relaxed nine defect structures with PBEsol, and then, with r²SCAN+rVV10, the best at each charge that the defect held. A relaxation stops, often at its first step in the second functional, once it is predicted to gain under 4 meV more in the first or 8 meV in the second, and that gain is counted. One that runs out of steps may have up to 50 meV left. The size correction (after Kumagai and Oba) uses a static permittivity of 5.1. Of three sites it is on the one that is lowest at a charge of +1, by 0.26 and 0.28 eV in PBEsol. Its other charges were started only there, and on another site its levels may differ.", "VASP then ran HSE06 on two of the defect's structures and on the perfect cell, with the atoms held. Those are the states that were stable in r²SCAN or might become so, and the hybrid hasn't tested any other charge. The valence-band top is the perfect cell's highest level, moved by r²SCAN's step from its k-point to the true top, and the gap of 4.0 eV is HSE06's by our DFT code. These values leave out spin–orbit coupling, which narrows the ground state's gap by 0.81 eV.", "As the Fermi level rises through the gap, the defect's charge seems to go from +1 to −1. (+1/−1) isn't settled: at a charge of 0, the search for a trapped electron found only one that has at most a quarter of its orbital on any one atom, and whose depth this method can't give. Whatever that state's energy, the charges +1 and −1 cross 3.85 eV above the valence-band top and 0.16 eV below the conduction-band bottom, so the donor level is at least that deep. The charge of −1 may not be stable at all, since the state at a charge of 0 may lie lower.", "Counting from the valence-band top, the study from r²SCAN+rVV10's energies, in the same gap, has (+1/−1) unsettled at 3.75 eV. Not all of that study's levels are settled.", "At a charge of +1, its 6 nearest K (at first 3.59 Å away) move about 0.25 Å outwards. At a charge of −1, its 6 nearest K (at first 3.59 Å away) move about 0.15 Å inwards.", "The study in r²SCAN has these doubts, which the hybrid hasn't tested. A separate search, for the crystal's doping limits, found this defect lower, with a formation energy at the valence-band top of 4.34 eV at a charge of −1, though perhaps on another site. So a stable charge or a level may be missing or wrong here.", "HSE06 often makes so wide a gap too narrow, by a few tenths of an eV or, in the widest, by over 2 eV, so levels may lie further from one edge or both than is given, and one just inside the true gap may be missed."]}, "run_times": {"this_property": ["Our DFT code, r²SCAN single point, 2 runs (16 atoms): 23 s (16 k-points) and 52 s (4×4×4 k-mesh) on 4 vCPUs (Intel Xeon).", "Our DFT code, r²SCAN single point with band energies (16 atoms, 16 k-points, bands at 26 k-points): 18 s on 16 vCPUs (Intel Xeon).", "Our DFT code, r²SCAN single point with band energies, 2 runs (16 atoms): 22 s (16 k-points, bands at 3 k-points) and 43 s (3×3×3 k-mesh, bands at 4 k-points) on 4 vCPUs (Intel Xeon).", "Our DFT code, HSE06 single point (16 atoms, 2×2×2 k-mesh): 39 s on 16 vCPUs (AMD EPYC).", "Our DFT code, r²SCAN DFPT Γ-point phonons, permittivity and Born charges with their ground state (16 atoms, 16 k-points, 144-point k-mesh for the field's response in a reduced basis): 12 min on 16 vCPUs (Intel Xeon).", "pydefect, finite-size charge corrections, 17 runs: 2 to 4 s each on 4 vCPUs, summing to 47 s.", "Its runs, timed or not, include those on the perfect crystal, and the semilocal search for the defect's structures."]}}